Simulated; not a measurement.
{"film": "amorphous In–Ga–Zn oxide (In:Ga:Zn = 1:2:1)", "defect": "an oxygen vacancy", "method": "Plane-wave PAW DFT in VASP 6.6.1, with the potentials In_d, Ga_d_GW, Zn, O and H, at 450 eV, in a periodic amorphous cell of about 72 metal atoms, made self-consistent at the one k-point (¼, ¼, ¼). Each run begins with a rough one in PBEsol, which in a charged cell gives a BRMIX warning, as it starts from neutral atoms. Every run is a single point at a structure that r²SCAN relaxed in our DFT code, in a cell that a learned potential had quenched. A defect's structure is a minimum from a search about one site. It needn't be the lowest there, nor its charge the stable one. The cell has one defect for about 100 O, and a uniform background cancels any charge. Its O are matched to the perfect film's by the least movement, which also names any vacant site, and a distance from the defect is from the nearest of that site and its H. r²SCAN and LAK are meta-GGAs, and HSE06 is a screened hybrid. A quadrupole coupling, as NMR sees it, is C_Q = eQV_zz/h, where V_zz is the largest principal value in size of the electric field gradient at the nucleus, with the atoms at rest and no spin. η is that tensor's asymmetry, from 0 to 1, and near 1 the sign of C_Q means little. Q is 2.85783 for ²H, −25.58 for ¹⁷O, 772 for ¹¹⁵In, 107 for ⁷¹Ga and 122 for ⁶⁷Zn, in mb (Pyykkö, Mol. Phys. 116, 1328, 2018), the last good to 8%. The cores are frozen, so their polarisation is left out. The atoms described are any H, any hydroxyl's O, the nearest metal to any H on metal and, where electrons are trapped, the nearby metal or pair of metals whose spheres gain most s electrons in r²SCAN. Beside an H, those must also match the metals that hold the electrons in our DFT code. If that leaves no O or no metal, the most changed one is added, which is that within 4 Å whose 1s level the defect moves most, up or down. In, Ga and Zn count as bonded to O within 2.65, 2.35 and 2.5 Å, and to H within 2.45, 2.2 and 2.25, and H to O within 1.3.", "film's_making": "The film is modelled by 8 cubic, periodic and stoichiometric cells of 171 atoms, with no surface and no hydrogen of their own. A learned potential cooled each from a melt, at 10 K/ps from 1,900 to 700 K, at no pressure. r²SCAN relaxed the cells to zero pressure, though a cube keeps a shear stress of about 1 GPa, and aged them: it put a vacancy (neutral, and +2) or a proton at each O, or a hydride beside each metal atom, relaxed, undid that and relaxed again, and kept any form that was over 0.04 eV lower with no O–O or metal–metal bond. A wider search can still find lower ones. A sputtered or ALD film isn't made so, and its structure may differ.", "known_errors": "Against PySCF's r²SCAN with all electrons in 11 small molecules, the gradients at In, Ga and Zn were on average 10 to 12% too small with the usual potentials, and 2 to 4% with semicore ones, which free the next s and p shells. With either they were about 4% too small at O, and 3% too large at H. In four cells of amorphous InGaZnO₄, semicore potentials raised In's by 10%, Ga's by 9% and Zn's by 4%. No value here is corrected for that. In five defects' cells with the usual potentials, a cutoff of 600 eV or four k-points moved an element's in r²SCAN by under 1% on average. No larger cell was tried, and no second code has repeated a film.", "lab_check": "Against seven measured couplings of Zn, Ga and O in crystalline oxides and hydroxides, r²SCAN's median miss was 20%, which misses our bar of 15%, LAK's 20% and HSE06's 18%. r²SCAN's were 20 to 26% too small at three Ga, 43% at the one Zn, and up to 17% too large at three O. With semicore potentials, which we tried afterwards, its median miss was 18%. We found none at In or H, or in a film.", "series": "Quadrupole couplings: oxygen vacancies in amorphous In–Ga–Zn oxide (In:Ga:Zn = 1:2:1)", "cell": {"name": "cell 8, site 122", "atoms_with_no_defect": "In18 Ga36 Zn18 O99", "side_Å": 12.93, "film's_density_g/cm³": 5.66}, "charge": "0", "metals_about_the_vacant_site_in_the_perfect_film": "InGa2", "atoms_within_4_Å_of_the_defect_or_described_below,_by_their_numbers_in_this_cell,_xyz_in_Å": "the vacant site: 0.00 0.00 0.00; Ga 34: -0.12 -1.19 -0.79; Ga 29: 1.21 0.93 -0.23; O 150: -2.01 -0.94 -0.71; O 95: 1.09 2.13 1.34; O 106: 0.54 -2.84 -0.05; O 118: 0.91 2.37 -1.40; O 149: -2.39 0.47 1.60; O 102: -0.66 -1.89 -2.50; In 12: -3.20 0.68 -0.26; O 160: -2.09 2.27 -1.15; O 158: 3.13 0.99 -0.47; O 115: 2.08 -0.71 -2.49; In 16: -1.33 2.11 2.26; O 155: -0.18 0.78 3.31; Ga 22: -0.61 2.45 -2.40; Ga 26: 1.53 1.31 2.97; Ga 32: -2.61 -1.28 2.18; O 125: -0.37 0.96 -3.50; Ga 28: -2.48 -1.26 -2.52; O 111: -1.73 -2.79 1.85", "about_this_form": ["The film doesn't go back once this defect is undone, so its changes include a lasting rearrangement."], "nuclei": [{"nucleus": "¹⁷O of atom 111", "is": "the most changed O within 4 Å", "neighbours_(and_how_many_O_each_metal_has)": "Ga at 1.78 Å (4 O), Ga at 1.80 Å (4 O)", "from_the_defect_Å": 3.77, "in_the_perfect_film": "Ga at 1.85 Å (4 O), Ga at 1.90 Å (5 O), Ga at 2.05 Å (5 O)", "moved_from_there_Å": 0.62, "in_the_perfect_film_in_r²SCAN": {"C_Q_MHz": 5.89, "η": 0.89}, "C_Q_MHz": {"r²SCAN": -7.43, "LAK": -6.97, "HSE06": -7.72}, "η": {"r²SCAN": 0.24, "LAK": 0.26, "HSE06": 0.22}}, {"nucleus": "⁷¹Ga of atom 34", "is": "a metal with a share of the trapped electrons", "neighbours": "O at 1.91, 1.92 and 1.93 Å; nearest metal Ga at 2.57 Å", "from_the_defect_Å": 1.44, "in_the_perfect_film": "O at 1.89, 1.89, 1.94, 1.97 and 2.05 Å; nearest metal Ga at 2.96 Å", "moved_from_there_Å": 0.96, "s_electrons_gained_in_r²SCAN": 0.12, "in_the_perfect_film_in_r²SCAN": {"C_Q_MHz": -10.4, "η": 0.67}, "C_Q_MHz": {"r²SCAN": 25.1, "LAK": 25.6, "HSE06": 25.6}, "η": {"r²SCAN": 0.78, "LAK": 0.83, "HSE06": 0.81}}, {"nucleus": "⁷¹Ga of atom 29", "is": "a metal with a share of the trapped electrons", "neighbours": "O at 1.87, 1.94 and 1.99 Å; nearest metal Ga at 2.57 Å", "from_the_defect_Å": 1.54, "in_the_perfect_film": "O at 1.83, 1.86, 1.88, 1.98 and 2.22 Å; nearest metal Ga at 2.80 Å", "moved_from_there_Å": 0.46, "s_electrons_gained_in_r²SCAN": 0.12, "in_the_perfect_film_in_r²SCAN": {"C_Q_MHz": -20.5, "η": 0.82}, "C_Q_MHz": {"r²SCAN": -24.1, "LAK": -25.2, "HSE06": -25.2}, "η": {"r²SCAN": 0.44, "LAK": 0.43, "HSE06": 0.43}}], "other_atoms_within_4_Å": {"columns": "the atom (and its neighbours), its distance from the defect in Å, C_Q in MHz in the perfect film in r²SCAN, the same here in r²SCAN, LAK and HSE06, and η here in r²SCAN", "rows": ["O 150 (InGa2, was InGa2Zn) 2.33 -2.07 -3.26 -3.12 -3.35 0.84", "O 95 (InGa2Zn) 2.75 2.26 3.11 2.96 3.20 0.62", "O 106 (Ga3) 2.89 5.71 6.38 5.91 6.59 0.19", "O 118 (Ga2Zn) 2.89 5.55 5.47 5.13 5.65 0.41", "O 149 (In2Ga) 2.91 4.79 5.94 5.52 6.18 0.86", "O 102 (InGa2) 3.20 5.34 5.22 4.94 5.37 0.61", "In 12 (5 O) 3.28 -291 243 240 251 0.74", "O 160 (InGa2, was In2Ga2) 3.30 -4.02 5.04 4.75 5.26 0.79", "O 158 (Ga2Zn) 3.31 4.15 4.11 3.84 4.29 0.39", "O 115 (InGa2, was Ga3) 3.32 -2.75 3.32 3.24 3.42 0.53", "In 16 (5 O, was 6 O) 3.36 203 -300 -297 -320 0.54", "O 155 (InGaZn) 3.40 3.24 3.60 3.33 3.77 0.68", "Ga 22 (4 O) 3.48 -15.3 -14.5 -14.5 -15.1 0.63", "Ga 26 (4 O) 3.59 23.1 22.8 22.7 23.3 0.57", "Ga 32 (4 O) 3.64 -14.3 -23.7 -23.9 -24.9 0.52", "O 125 (InGa2) 3.65 5.63 -5.28 -5.04 5.52 0.99", "Ga 28 (5 O) 3.76 -18.6 -23.0 -23.1 -23.8 0.92"]}, "run_times": ["r²SCAN ground state, with core levels and field gradients, in VASP, 2 runs (170 to 171 atoms): 720 to 742 s each on 16 vCPUs (Intel Xeon).", "LAK ground state, with core levels and field gradients, in VASP (170 atoms): 966 s on 16 vCPUs (Intel Xeon).", "HSE06 ground state, with core levels and field gradients, in VASP (170 atoms): 2,999 s on 16 vCPUs (Intel Xeon)."]}